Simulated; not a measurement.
{"formula": "Sr4PtAu", "space_group": "P4/mmm", "property": "electric field gradients and quadrupole couplings", "method": {"name": "r²SCAN", "program": "dft", "known_error": "These runs use's own PAW data, which differ from the ground state's."}, "notes": ["The gradients are for atoms at rest. Vzz is the tensor's principal value of largest size. A coupling is the size of eQVzz/h, for the isotope's tabulated quadrupole moment Q (Stone, IAEA, INDC(NDS)-0833, 2021).", "Spin–orbit coupling is left out, which can move the gradients at and beside Pt and Au. In our tests it moved some heavy elements' by next to nothing, and Bi's in Bi₂Se₃ by over half.", "We haven't compared a gradient at Pt with measurement, so the known error doesn't cover it."], "caution": "Some of these results are doubtful; see the notes after them.", "structure": {"cell": {"a": 5.291, "c": 7.506}, "sites": [["Sr", "4i", 0, 0.5, 0.2426], ["Pt", "1a", 0, 0, 0], ["Au", "1d", 0.5, 0.5, 0.5]], "relaxed_in": "r²SCAN", "starting_structure": "a calculated one from the Alexandria database"}, "values": {"sites": {"Sr": {"Vzz_1e21_V_per_m2": -0.39, "asymmetry": 0.81, "isotope": "87Sr", "quadrupole_coupling_size_MHz": 2.88, "highest_NQR_line_MHz": 0.454}, "Pt": {"Vzz_1e21_V_per_m2": 0.54, "asymmetry": 0.0}, "Au": {"Vzz_1e21_V_per_m2": -2.14, "asymmetry": 0.0, "Vzz_axis": "along c", "isotope": "197Au", "quadrupole_coupling_size_MHz": 28.3, "highest_NQR_line_MHz": 14.1}}}, "ground_state": {"method": "r²SCAN", "program": "dft", "energy_above_hull_meV_per_atom": 39, "magnetic_order": "none"}, "notes_on_the_results": {"notes": ["By Löwdin's projections in the DFT code, Au's d orbitals hold 9.68 electrons, and dxy + dx²−y² − (dxz + dyz)/2 − dz² is +0.01, with z along the axis of Vzz. These counts move charge from anions to cations, so they compare only between sites with like neighbours, and to about 0.03 electron. A positive imbalance makes Vzz more positive, but uneven p orbitals, which aren't counted, often outweigh it.", "The gradient at Pt is what is left of large parts that cancel.", "The gradient at Au is less sure than the known error says. Those of linear gold(I) were 11 to 38% too small, and those of square-planar gold(III) up to 1.9 mm/s off, most of all where the measured one is near zero.", "At Sr and Pt, a coarser mesh of k-points may change the gradient by up to a quarter, or by 0.04 × 10²¹ V/m² where it is small.", "Where the asymmetry is near 1, Vzz's sign and axis say little."]}, "run_times": {"this_property": ["r²SCAN single point with electric field gradients (6 atoms, 1,936 k-points): 31 s on 4 vCPUs (Intel Xeon).", "r²SCAN single point with electric field gradients on a coarser k-mesh as a check (6 atoms, 864 k-points): 19 s on 4 vCPUs (Intel Xeon).", "r²SCAN single point (6 atoms, 490 k-points): 20 s on 4 vCPUs (AMD EPYC).", "Together these used 4.7 vCPU-minutes."]}}